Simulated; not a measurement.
{"formula": "In4Sb3As", "space_group": "P-43m", "property": "band gap", "method": {"name": "HSE06, without phonons or spin–orbit coupling, but for the values that name the coupling", "program": "dft"}, "notes": ["The change that spin–orbit coupling makes to the gap is from HSE06 made self-consistent with it.", "In our tests on 16 gaps under 4 eV, HSE06 with the coupling was 0.2 eV narrower than measured on average, and it can be 1 eV narrower in an ionic crystal."], "caution": "Some of these results are doubtful; see the notes after them.", "structure": {"cell": {"a": 6.413}, "sites": [["In", "4e", 0.2413, 0.2413, 0.2413], ["Sb", "3c", 0, 0.5, 0.5], ["As", "1a", 0, 0, 0]], "relaxed_in": "r²SCAN+rVV10", "starting_structure": "an ordered model of a disordered alloy, made by putting other elements into a structure from the Materials Project or the Crystallography Open Database and relaxing it with the learned potential PET-OMat"}, "values": {"band_gap_eV": 0.23, "gap_type": "direct", "valence_top_at": "Γ", "conduction_bottom_at": "Γ", "least_direct_gap_eV": 0.23, "band_gap_with_spin_orbit_eV": 0.0}, "ground_state": {"method": "r²SCAN+rVV10", "program": "dft", "energy_above_hull_meV_per_atom": 15, "band_gap_eV": 0.0, "band_gap_with_spin_orbit_eV": 0.0, "magnetic_order": "none"}, "notes_on_the_results": {"notes": ["With the coupling, any gap is under 0.05 eV.", "The remaining notes are on the crystal's structure and ground state.", "The ground state's bands, in r²SCAN+rVV10, touch or overlap only slightly, and that functional can close a real gap."], "on_the_method": {"known_error": "In our tests on 27 semiconductors to which it gave under 1 eV, HSE06 missed the measured gap by 0.2 eV on average."}}, "run_times": {"this_property": ["HSE06 single point (8 atoms, 54 k-points): 9 s on 16 vCPUs (AMD EPYC).", "HSE06 single point with band energies, 3 runs (8 atoms, 54 k-points, bands at 2 k-points): 23 to 33 s each on 16 vCPUs (AMD EPYC), summing to 87 s.", "HSE06+SOC single point (8 atoms, 54 k-points): 2.7 min on 16 vCPUs (AMD EPYC).", "Together these used 69 vCPU-minutes."]}}